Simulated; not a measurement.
{"formula": "Ta2NbPt", "space_group": "P4_2/mmc", "property": "optical response and colour of a metal", "method": {"name": "r²SCAN", "program": "dft", "known_error": "In our tests on 21 metals, its reflectance near 633 nm missed the measured one by 4 percentage points in the median, but by 19 to 28 in copper, TiN and AuAl₂, and in an earlier test by 38 in VN."}, "notes": ["The spectrum is that of independent particles, without local fields or spin–orbit coupling. The free electrons' damping isn't calculated, but taken as 0.1 eV. The transitions between bands are smeared by 0.1 eV, and their lifetimes, which would smooth peaks and dips, are left out.", "A reflectance is a flat surface's at normal incidence, and the colour is that of its mirror reflection in daylight. They and ε are means over polarisations. The film is free-standing and has that mean ε, and the sunlight is AM1.5G. The sphere is far smaller than the wavelength, and a value for a range is a mean over photon energy. The dip is the lowest clear local minimum from 390 to 750 nm, and its place is only rough.", "The lowest plasmon is taken as the first energy at which ε₁ rises through zero with an ε₂ under 2, or under 5 if that zero is sharp. The strongest peak of energy loss can lie far higher. Over 8 eV ε₁ often grazes zero, so the plasmon can be many eV wide, and another zero could have counted. Its energy hasn't been tested against measurement."], "structure": {"cell": {"a": 5.19, "c": 5.118}, "sites": [["Ta", "4j", 0.2484, 0, 0], ["Nb", "2f", 0.5, 0.5, 0.25], ["Pt", "2c", 0, 0.5, 0]], "relaxed_in": "r²SCAN", "starting_structure": "a calculated one from the Open Quantum Materials Database"}, "values": {"unscreened_plasma_energy_of_free_electrons_eV": 3.17, "least_unscreened_plasma_energy_over_polarisations_eV": 3.0, "polarisation_of_plasmon_and_onset": "along c", "lowest_plasmon_eV": 16.46, "interband_onset_eV": null, "reflectance_percent": {"450 nm": 68, "550 nm": 63, "633 nm": 62, "650 nm": 62}, "permittivity_at_633_nm": {"ε1": 0.94, "ε2": 36}, "dip_in_reflectance": {"wavelength_nm": 670, "reflectance_percent": 62}, "interband_ε2": {"0.5 eV": 92, "0.75 eV": 69, "1 eV": 53, "1.25 eV": 44, "1.5 eV": 42, "2 eV": 36, "3 eV": 16, "5 eV": 10}, "colour_CIELAB": {"L*": 84, "a*": 0, "b*": -3, "C*": 3}, "sunlight_absorbed_by_an_opaque_piece_percent": 35, "daylight_through_a_10_nm_film_percent": 11, "width_of_hyperbolic_range_eV": 0.0, "absorption_of_a_small_sphere_in_water_um2_per_um3": {"400 to 700 nm": 9.5, "700 to 1350 nm": 3.3}, "mean_interband_ε2_from_800_to_2500_nm": 57}, "ground_state": {"method": "r²SCAN", "program": "dft", "energy_above_hull_meV_per_atom": 0, "magnetic_order": "none"}, "notes_on_the_results": {"notes": ["The free electrons' plasma energy is 3.17 eV (3.0 across c and 3.5 along c). The plasmon is given for light polarised along c, where the crystal conducts best. That polarisation's ε₁ first rises through zero at 1.03 eV, but with an ε₂ of 42 that is too damped to count as a plasmon. The lowest zero that is sharp, or has little loss, is the plasmon at 16.46 eV.", "Up to 8 eV, the mean ε₂ of the transitions between bands has a local peak of 12 at 4.8 eV. For light polarised along c, the ε₂ of the transitions between bands is already over 1 at 0.3 eV, the lowest energy that is looked at, so no onset is given. A clear window, in which it stays under 1 just above the plasmon, is looked for only where the plasmon lies under 5 eV.", "The absorption of a small sphere of it in water has no strong, clear peak between 0.5 and 5 eV, but rises to 49 μm² per μm³ by 5 eV. The sphere's plasmon needs ε₁ near −3.5 and a small ε₂.", "From 0.61 eV to 0.93 eV, ε₁ is negative for one polarisation and positive for another, and that is the widest of several such stretches. But to count as hyperbolic it has to be larger in size than ε₂ in both, and no such range is 0.05 eV wide. Within that stretch it comes nearest at 0.76 eV, where ε is 10 + 73i across c and −16 + 67i along c."]}, "run_times": {"this_property": ["r²SCAN single point with independent-particle optics (8 atoms, 432 k-points, 141 bands, k·p interpolation between the k-points): 93 s on 4 vCPUs (AMD EPYC)."]}}